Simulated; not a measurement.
{"formula": "CsMoH2Cl8", "space_group": "P-1", "property": "band gap", "method": {"name": "HSE06, without phonons or spin–orbit coupling", "program": "dft", "known_error": "In our one test on a magnet of a 4d or 5d metal HSE06's gap was about 2 eV wider than the measured one, and in 44 magnetic insulators of 3d metals it missed by 0.7 eV on average."}, "notes": ["Whether the gap is direct is judged in the zone of the magnetic cell, which is twice as large as the crystal's primitive cell and folds its bands.", "An atomic sphere holds only a third to three quarters of a 4d or 5d ion's spin.", "The remaining notes are on the crystal's structure and ground state.", "r²SCAN+U+rVV10 can choose the wrong magnetic order, or give one to a crystal that really has none."], "caution": "The crystal's structure or ground state is in some doubt; see the notes after the results.", "values": {"band_gap_eV": 1.5, "gap_type": "indirect", "least_direct_gap_eV": 1.53, "sizes_of_the_largest_moments_within_atomic_spheres_μB": {"Mo": 0.69}}, "structure": {"cell": {"a": 6.182, "b": 6.283, "c": 8.813, "alpha": 60.97, "beta": 91.52, "gamma": 81.65}, "sites": [["Cs", "1a", 0, 0, 0], ["Mo", "1b", 0, 0, 0.5], ["H", "2i", 0.3824, 0.4594, 0.7209], ["Cl", "2i", 0.2116, 0.69, 0.4574], ["Cl", "2i", 0.105, 0.3055, 0.2417], ["Cl", "2i", 0.3057, 0.0092, 0.6529], ["Cl", "2i", 0.4475, 0.3341, 0.8882]], "relaxed_in": "r²SCAN+U+rVV10 (U = 2.7 eV on Mo)", "starting_structure": "a calculated one from the Alexandria database"}, "ground_state": {"method": "r²SCAN+U+rVV10", "program": "dft", "energy_above_hull_meV_per_atom": 7, "band_gap_eV": 1.1, "magnetic_order": "antiferromagnetic"}, "notes_on_the_results": {"notes": ["The remaining notes are on the crystal's structure and ground state.", "The crystal's relaxation moved far from the starting structure.", "The crystal's strongest bonds, judged by their lengths, formed layers before its relaxation, and now form a three-dimensional network.", "The gap in r²SCAN+U+rVV10 may be too narrow, but a U on Mo or W can also open a gap in a crystal that is really a metal."]}, "run_times": {"this_property": ["HSE06 single point with band energies, 2 runs (24 atoms, 18 k-points, bands at 7 k-points, spin-polarised): 50 to 59 s each on 32 vCPUs (Intel Xeon).", "PBEsol+U single point, 2 runs (24 atoms, 6 k-points, spin-polarised): 12 to 13 s each on 4 vCPUs (Intel Xeon).", "PBEsol+U search for the lowest filling of the orbitals (24 atoms, 6 k-points, spin-polarised, light settings): 1.7 min on 4 vCPUs (Intel Xeon).", "Together these used 67 vCPU-minutes."]}}